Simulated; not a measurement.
{"material": "amorphous Zr₀.₉Ta₀.₁O₂.₀₅ on 4H-SiC", "family": "amorphous insulators on GaN and silicon carbide", "design": {"channel": "4H-SiC", "host": "Zr", "guest": "Ta", "share": 0.1, "nitrogen": 0}, "what": "one periodic stack of amorphous Zr₀.₉Ta₀.₁O₂.₀₅ and 4H-SiC(0001), with two interfaces", "formula": "Ta4Zr31C120H24O84Si120", "method": "Quenched from the melt with the learned potential PET-MAD, and partly relaxed in r²SCAN with the channel's inner planes held. The barriers use this stack's line-up, HSE06 edges for the channel, and dielectric-dependent PBE0 edges for the vibrating glass. The channel is two mirrored halves, whose backs are capped with hydrogen and face each other across a gap.", "check_against_measurements": {"summary": "Barriers for holes were compared with 18 photoemission values from three groups, mostly of simple oxides on GaN. A change of insulator within one group's values was 0.63 eV off, against 1.03 eV for predicting no change, but among the metal oxides alone it was hardly better than predicting no change. Barriers for electrons failed the same check (1.6 eV off, no better than no change), and oxynitrides, the interface's own dipole and the other properties are unchecked.", "properties": {"barrier for holes": {"bar": "missed, with an error in a change of 0.63 eV, where 0.5 was allowed and predicting no change gives 1.03", "least_change_taken_as_resolved": "0.65 eV"}}, "failed": {"barrier for electrons": "an error in a change of 1.63 eV, against a bar of 0.50 and 1.60 for predicting no change"}}, "known_limit": "Against 12 measured cases on GaN and SiC, ten of this method's conduction edges were within about 0.8 eV, as often high as low. MgO's was about 3 eV too low, and that of an oxide of Al and Ti 1.5 eV too high. So a change in the barrier for electrons between insulators was no better than predicting none.", "caveats": ["By our own rule, a cell is partly crystallised if its cations' strongest Bragg peak is over half a perfect crystal's. Glassy ones have 0.15 to 0.4 of it, and some lie between.", "The hybrid's gaps of these glasses can miss those of real films by about 2 eV either way. Silica's is 9.9 eV against a measured 8.9 (Afanas'ev and Stesmans, 2000), and MgO's barriers on GaN are 2.3 eV for holes and 0.1 for electrons, against a measured 1.2 and 2.8 (Supardan and colleagues, 2019)."], "quench_ps": 13.8, "partly_crystallised": false, "strongest_bragg_peak_of_the_cations": 0.273, "barriers_ev": {"electrons": 0.121, "holes": 2.189}, "r2scan_gap_at_one_k_point_ev": 2.615, "largest_force_left_ev_angstrom": 0.13, "structure_from_learned_potential": {"lattice_angstrom": [[9.228, 5.328, 0.0], [-9.228, 5.328, 0.0], [0.0, 0.0, 45.887]], "sites_fractional": [["Si", 0.0022, 0.5025, 0.5983], ["Si", 0.166, 0.8358, 0.5972], ["Si", 0.996, 0.0058, 0.5956], ["Si", 0.1648, 0.3347, 0.5959], ["Si", 0.3339, 0.6692, 0.5964], ["Si", 0.328, 0.167, 0.5975], ["Si", 0.5011, 0.5025, 0.5982], ["Si", 0.6648, 0.8363, 0.5968], ["Si", 0.4976, 1.0, 0.5979], ["Si", 0.6664, 0.3392, 0.5986], ["Si", 0.836, 0.6742, 0.5983], ["Si", 0.8307, 0.1699, 0.5981], ["C", 0.166, 0.6681, 0.5836], ["C", 0.3326, 0.0021, 0.584], ["C", 0.1646, 0.1688, 0.5824], ["C", 0.3345, 0.5021, 0.5837], ["C", 0.4989, 0.8353, 0.5831], ["C", 0.4986, 0.3346, 0.5846], ["C", 0.6676, 0.6694, 0.5841], ["C", 0.8291, 0.0035, 0.5829], ["C", 0.664, 0.1703, 0.5847], ["C", 0.8351, 0.505, 0.5849], ["C", 0.9996, 0.838, 0.5837], ["C", 0.9975, 0.3353, 0.5835], ["Si", 0.1663, 0.6666, 0.5425], ["Si", 0.3333, 0.0003, 0.5427], ["Si", 0.1664, 0.1669, 0.5419], ["Si", 0.3339, 0.5004, 0.5425], ["Si", 0.4998, 0.8337, 0.5422], ["Si", 0.4999, 0.3334, 0.5429], ["Si", 0.6669, 0.667, 0.5427], ["Si", 0.8324, 0.0009, 0.5422], ["Si", 0.666, 0.1674, 0.543], ["Si", 0.8337, 0.5009, 0.543], ["Si", 0.9997, 0.8338, 0.5425], ["Si", 0.9992, 0.3336, 0.5425], ["C", 0.1667, 0.5, 0.5287], ["C", 0.3333, 0.8333, 0.5287], ["C", 0.1667, 1.0, 0.5287], ["C", 0.3333, 0.3333, 0.5287], ["C", 0.5, 0.6667, 0.5287], ["C", 0.5, 0.1667, 0.5287], ["C", 0.6667, 0.5, 0.5287], ["C", 0.8333, 0.8333, 0.5287], ["C", 0.6667, 1.0, 0.5287], ["C", 0.8333, 0.3333, 0.5287], ["C", 0.0, 0.6667, 0.5287], ["C", 0.0, 0.1667, 0.5287], ["Si", 0.1667, 0.5, 0.4875], ["Si", 0.3333, 0.8333, 0.4875], ["Si", 0.1667, 1.0, 0.4875], ["Si", 0.3333, 0.3333, 0.4875], ["Si", 0.5, 0.6667, 0.4875], ["Si", 0.5, 0.1667, 0.4875], ["Si", 0.6667, 0.5, 0.4875], ["Si", 0.8333, 0.8333, 0.4875], ["Si", 0.6667, 1.0, 0.4875], ["Si", 0.8333, 0.3333, 0.4875], ["Si", 0.0, 0.6667, 0.4875], ["Si", 0.0, 0.1667, 0.4875], ["C", 0.1667, 0.6667, 0.4737], ["C", 0.3333, 0.0, 0.4737], ["C", 0.1667, 0.1667, 0.4737], ["C", 0.3333, 0.5, 0.4737], ["C", 0.5, 0.8333, 0.4737], ["C", 0.5, 0.3333, 0.4737], ["C", 0.6667, 0.6667, 0.4737], ["C", 0.8333, 0.0, 0.4737], ["C", 0.6667, 0.1667, 0.4737], ["C", 0.8333, 0.5, 0.4737], ["C", 0.0, 0.8333, 0.4737], ["C", 0.0, 0.3333, 0.4737], ["Si", 0.1667, 0.6667, 0.4326], ["Si", 0.3333, 0.0, 0.4326], ["Si", 0.1667, 0.1667, 0.4326], ["Si", 0.3333, 0.5, 0.4326], ["Si", 0.5, 0.8333, 0.4326], ["Si", 0.5, 0.3333, 0.4326], ["Si", 0.6667, 0.6667, 0.4326], ["Si", 0.8333, 0.0, 0.4326], ["Si", 0.6667, 0.1667, 0.4326], ["Si", 0.8333, 0.5, 0.4326], ["Si", 0.0, 0.8333, 0.4326], ["Si", 0.0, 0.3333, 0.4326], ["C", 1.0, 0.5, 0.419], ["C", 0.1667, 0.8333, 0.419], ["C", 0.0, 0.0, 0.419], ["C", 0.1667, 0.3333, 0.419], ["C", 0.3333, 0.6667, 0.419], ["C", 0.3333, 0.1667, 0.419], ["C", 0.5, 0.5, 0.419], ["C", 0.6667, 0.8333, 0.419], ["C", 0.5, 1.0, 0.419], ["C", 0.6667, 0.3333, 0.419], ["C", 0.8333, 0.6667, 0.419], ["C", 0.8333, 0.1667, 0.419], ["Si", 1.0, 0.5, 0.3777], ["Si", 0.1667, 0.8333, 0.3777], ["Si", 0.0, 0.0, 0.3777], ["Si", 0.1667, 0.3333, 0.3777], ["Si", 0.3333, 0.6667, 0.3777], ["Si", 0.3333, 0.1667, 0.3777], ["Si", 0.5, 0.5, 0.3777], ["Si", 0.6667, 0.8333, 0.3777], ["Si", 0.5, 1.0, 0.3777], ["Si", 0.6667, 0.3333, 0.3777], ["Si", 0.8333, 0.6667, 0.3777], ["Si", 0.8333, 0.1667, 0.3777], ["C", 0.1667, 0.6667, 0.364], ["C", 0.3333, 0.0, 0.364], ["C", 0.1667, 0.1667, 0.364], ["C", 0.3333, 0.5, 0.364], ["C", 0.5, 0.8333, 0.364], ["C", 0.5, 0.3333, 0.364], ["C", 0.6667, 0.6667, 0.364], ["C", 0.8333, 0.0, 0.364], ["C", 0.6667, 0.1667, 0.364], ["C", 0.8333, 0.5, 0.364], ["C", 0.0, 0.8333, 0.364], ["C", 0.0, 0.3333, 0.364], ["H", 0.1667, 0.6667, 0.3407], ["H", 0.3333, 0.0, 0.3407], ["H", 0.1667, 0.1667, 0.3407], ["H", 0.3333, 0.5, 0.3407], ["H", 0.5, 0.8333, 0.3407], ["H", 0.5, 0.3333, 0.3407], ["H", 0.6667, 0.6667, 0.3407], ["H", 0.8333, 0.0, 0.3407], ["H", 0.6667, 0.1667, 0.3407], ["H", 0.8333, 0.5, 0.3407], ["H", 0.0, 0.8333, 0.3407], ["H", 0.0, 0.3333, 0.3407], ["Si", 0.997, 0.5045, 0.9989], ["Si", 0.1665, 0.8362, 0.9989], ["Si", 0.9958, 0.001, 0.9996], ["Si", 0.1661, 0.3365, 0.9995], ["Si", 0.3329, 0.6713, 0.9995], ["Si", 0.3325, 0.1745, 0.9985], ["Si", 0.5021, 0.5063, 0.9997], ["Si", 0.664, 0.8371, 0.0009], ["Si", 0.498, 0.0042, 0.0005], ["Si", 0.664, 0.3367, 0.0008], ["Si", 0.8322, 0.6701, 0.9997], ["Si", 0.8331, 0.1712, 0.0007], ["C", 0.1649, 0.6689, 0.0129], ["C", 0.3307, 0.0048, 0.0128], ["C", 0.1634, 0.1685, 0.0131], ["C", 0.3328, 0.5035, 0.0128], ["C", 0.4977, 0.8365, 0.014], ["C", 0.4985, 0.3377, 0.0138], ["C", 0.6675, 0.671, 0.0138], ["C", 0.8319, 0.0036, 0.0139], ["C", 0.6659, 0.1695, 0.0138], ["C", 0.8324, 0.5042, 0.0136], ["C", 0.9997, 0.8358, 0.0128], ["C", 0.0005, 0.339, 0.0131], ["Si", 0.1662, 0.6669, 0.0545], ["Si", 0.3325, 0.0009, 0.0544], ["Si", 0.1662, 0.1668, 0.0545], ["Si", 0.3331, 0.5005, 0.0545], ["Si", 0.4994, 0.8337, 0.055], ["Si", 0.4995, 0.3339, 0.0547], ["Si", 0.6669, 0.667, 0.0549], ["Si", 0.8332, 0.0007, 0.055], ["Si", 0.6665, 0.1669, 0.055], ["Si", 0.8334, 0.501, 0.0548], ["Si", 0.0002, 0.8338, 0.0545], ["Si", 0.0004, 0.3347, 0.0546], ["C", 0.1667, 0.5, 0.0685], ["C", 0.3333, 0.8333, 0.0685], ["C", 0.1667, 1.0, 0.0685], ["C", 0.3333, 0.3333, 0.0685], ["C", 0.5, 0.6667, 0.0685], ["C", 0.5, 0.1667, 0.0685], ["C", 0.6667, 0.5, 0.0685], ["C", 0.8333, 0.8333, 0.0685], ["C", 0.6667, 1.0, 0.0685], ["C", 0.8333, 0.3333, 0.0685], ["C", 0.0, 0.6667, 0.0685], ["C", 0.0, 0.1667, 0.0685], ["Si", 0.1667, 0.5, 0.1097], ["Si", 0.3333, 0.8333, 0.1097], ["Si", 0.1667, 1.0, 0.1097], ["Si", 0.3333, 0.3333, 0.1097], ["Si", 0.5, 0.6667, 0.1097], ["Si", 0.5, 0.1667, 0.1097], ["Si", 0.6667, 0.5, 0.1097], ["Si", 0.8333, 0.8333, 0.1097], ["Si", 0.6667, 1.0, 0.1097], ["Si", 0.8333, 0.3333, 0.1097], ["Si", 0.0, 0.6667, 0.1097], ["Si", 0.0, 0.1667, 0.1097], ["C", 0.1667, 0.6667, 0.1235], ["C", 0.3333, 0.0, 0.1235], ["C", 0.1667, 0.1667, 0.1235], ["C", 0.3333, 0.5, 0.1235], ["C", 0.5, 0.8333, 0.1235], ["C", 0.5, 0.3333, 0.1235], ["C", 0.6667, 0.6667, 0.1235], ["C", 0.8333, 0.0, 0.1235], ["C", 0.6667, 0.1667, 0.1235], ["C", 0.8333, 0.5, 0.1235], ["C", 0.0, 0.8333, 0.1235], ["C", 0.0, 0.3333, 0.1235], ["Si", 0.1667, 0.6667, 0.1646], ["Si", 0.3333, 0.0, 0.1646], ["Si", 0.1667, 0.1667, 0.1646], ["Si", 0.3333, 0.5, 0.1646], ["Si", 0.5, 0.8333, 0.1646], ["Si", 0.5, 0.3333, 0.1646], ["Si", 0.6667, 0.6667, 0.1646], ["Si", 0.8333, 0.0, 0.1646], ["Si", 0.6667, 0.1667, 0.1646], ["Si", 0.8333, 0.5, 0.1646], ["Si", 0.0, 0.8333, 0.1646], ["Si", 0.0, 0.3333, 0.1646], ["C", 1.0, 0.5, 0.1782], ["C", 0.1667, 0.8333, 0.1782], ["C", 0.0, 0.0, 0.1782], ["C", 0.1667, 0.3333, 0.1782], ["C", 0.3333, 0.6667, 0.1782], ["C", 0.3333, 0.1667, 0.1782], ["C", 0.5, 0.5, 0.1782], ["C", 0.6667, 0.8333, 0.1782], ["C", 0.5, 1.0, 0.1782], ["C", 0.6667, 0.3333, 0.1782], ["C", 0.8333, 0.6667, 0.1782], ["C", 0.8333, 0.1667, 0.1782], ["Si", 1.0, 0.5, 0.2195], ["Si", 0.1667, 0.8333, 0.2195], ["Si", 0.0, 0.0, 0.2195], ["Si", 0.1667, 0.3333, 0.2195], ["Si", 0.3333, 0.6667, 0.2195], ["Si", 0.3333, 0.1667, 0.2195], ["Si", 0.5, 0.5, 0.2195], ["Si", 0.6667, 0.8333, 0.2195], ["Si", 0.5, 1.0, 0.2195], ["Si", 0.6667, 0.3333, 0.2195], ["Si", 0.8333, 0.6667, 0.2195], ["Si", 0.8333, 0.1667, 0.2195], ["C", 0.1667, 0.6667, 0.2332], ["C", 0.3333, 0.0, 0.2332], ["C", 0.1667, 0.1667, 0.2332], ["C", 0.3333, 0.5, 0.2332], ["C", 0.5, 0.8333, 0.2332], ["C", 0.5, 0.3333, 0.2332], ["C", 0.6667, 0.6667, 0.2332], ["C", 0.8333, 0.0, 0.2332], ["C", 0.6667, 0.1667, 0.2332], ["C", 0.8333, 0.5, 0.2332], ["C", 0.0, 0.8333, 0.2332], ["C", 0.0, 0.3333, 0.2332], ["H", 0.1667, 0.6667, 0.2565], ["H", 0.3333, 0.0, 0.2565], ["H", 0.1667, 0.1667, 0.2565], ["H", 0.3333, 0.5, 0.2565], ["H", 0.5, 0.8333, 0.2565], ["H", 0.5, 0.3333, 0.2565], ["H", 0.6667, 0.6667, 0.2565], ["H", 0.8333, 0.0, 0.2565], ["H", 0.6667, 0.1667, 0.2565], ["H", 0.8333, 0.5, 0.2565], ["H", 0.0, 0.8333, 0.2565], ["H", 0.0, 0.3333, 0.2565], ["O", 0.8529, 0.5293, 0.6806], ["Zr", 0.9583, 0.1564, 0.7298], ["Zr", 0.7581, 0.7849, 0.9341], ["O", 0.158, 0.8274, 0.6324], ["O", 0.2138, 0.7038, 0.6795], ["O", 0.4186, 0.3006, 0.7455], ["O", 0.5206, 0.0093, 0.8187], ["O", 0.1856, 0.7655, 0.9088], ["O", 0.2395, 0.8799, 0.8253], ["O", 0.3269, 0.02, 0.7436], ["O", 0.4421, 0.7959, 0.7347], ["Zr", 0.8445, 0.454, 0.8572], ["O", 0.9917, 0.7737, 0.7843], ["O", 0.1623, 0.3339, 0.6313], ["O", 0.213, 0.3286, 0.8406], ["O", 0.9246, 0.7863, 0.9092], ["O", 0.3336, 0.7429, 0.865], ["O", 0.1603, 0.5851, 0.7395], ["O", 0.3771, 0.2349, 0.8558], ["Zr", 0.3709, 0.3652, 0.9355], ["Zr", 0.4655, 0.1655, 0.7116], ["O", 0.3949, 0.9643, 0.6934], ["O", 0.167, 0.8242, 0.9628], ["O", 0.5823, 0.4597, 0.7982], ["Ta", 0.2276, 0.8421, 0.8664], ["O", 0.6695, 0.7208, 0.8931], ["O", 0.315, 0.4191, 0.7888], ["O", 0.0798, 0.9429, 0.8629], ["O", 0.3774, 0.5424, 0.9072], ["Zr", 0.2598, 0.8156, 0.7262], ["O", 0.3077, 0.1847, 0.6932], ["O", 0.7365, 0.7095, 0.7531], ["O", 0.0317, 0.6606, 0.8523], ["Zr", 0.4438, 0.8395, 0.6651], ["O", 0.336, 0.6867, 0.9636], ["O", 0.8437, 0.6865, 0.6351], ["Zr", 0.6201, 0.4927, 0.7579], ["O", 0.6581, 0.4383, 0.857], ["O", 0.8239, 0.1778, 0.6338], ["O", 0.5291, 0.8668, 0.909], ["O", 0.5584, 0.42, 0.6998], ["O", 0.6531, 0.9072, 0.858], ["O", 0.2714, 0.8032, 0.7746], ["O", 0.663, 0.8339, 0.9655], ["Zr", 0.3628, 0.4137, 0.708], ["O", 0.8807, 0.4516, 0.8126], ["O", 0.3359, 0.6684, 0.6324], ["O", 0.8384, 0.6798, 0.963], ["O", 0.0471, 0.0833, 0.7662], ["Zr", 0.6165, 0.7795, 0.7236], ["O", 0.1655, 0.3294, 0.9631], ["Ta", 0.6452, 0.9361, 0.8159], ["O", 0.7868, 0.105, 0.797], ["Zr", 0.9993, 0.6808, 0.9323], ["Zr", 0.7825, 0.2871, 0.7814], ["O", 0.1939, 0.3328, 0.6814], ["O", 0.3925, 0.5979, 0.6856], ["O", 0.508, 0.3437, 0.9112], ["Zr", 0.0854, 0.6783, 0.8071], ["O", 0.9804, 0.5066, 0.9625], ["O", 0.0436, 0.7271, 0.7154], ["Zr", 0.8628, 0.8743, 0.8663], ["Zr", 0.9587, 0.5077, 0.7223], ["Zr", 0.1596, 0.1695, 0.8664], ["O", 0.3751, 0.0152, 0.8821], ["O", 0.9026, 0.296, 0.7462], ["O", 0.4875, 0.9995, 0.965], ["O", 0.913, 0.2483, 0.9104], ["O", 0.5191, 0.5062, 0.6338], ["O", 0.6801, 0.3604, 0.6351], ["O", 0.7919, 0.9602, 0.7422], ["O", 0.01, 0.4989, 0.6346], ["O", 0.671, 0.3379, 0.9657], ["O", 0.8755, 0.4923, 0.9065], ["O", 0.7321, 0.2334, 0.8627], ["Zr", 0.7318, 0.0738, 0.8906], ["O", 0.8106, 0.8644, 0.8194], ["Zr", 0.1557, 0.1457, 0.6611], ["O", 0.9389, 0.0983, 0.688], ["O", 0.4875, 0.604, 0.8469], ["Zr", 0.4283, 0.4133, 0.8302], ["Zr", 0.536, 0.2349, 0.8806], ["O", 0.1777, 0.2194, 0.9097], ["Zr", 0.3811, 0.0157, 0.7888], ["O", 0.5779, 0.183, 0.7713], ["Ta", 0.4743, 0.6925, 0.8818], ["Zr", 0.8847, 0.873, 0.7782], ["Zr", 0.0331, 0.7383, 0.6674], ["Zr", 0.8114, 0.3142, 0.663], ["O", 0.3046, 0.162, 0.6326], ["O", 0.8369, 0.9799, 0.9142], ["O", 0.978, 0.9959, 0.9637], ["Zr", 0.667, 0.5324, 0.6639], ["O", 0.6348, 0.9036, 0.6867], ["O", 0.6657, 0.841, 0.6324], ["O", 0.2999, 0.1482, 0.7984], ["O", 0.7923, 0.4603, 0.7515], ["O", 0.6337, 0.164, 0.9138], ["O", 0.0274, 0.9184, 0.6756], ["Ta", 0.2512, 0.2448, 0.7699], ["Zr", 0.1896, 0.5013, 0.6623], ["O", 0.9331, 0.082, 0.8645], ["O", 0.5066, 0.5153, 0.9641], ["Zr", 0.3306, 0.6319, 0.7707], ["O", 0.4685, 0.5689, 0.7418], ["O", 0.9831, 0.0198, 0.6309], ["Zr", 0.8019, 0.3263, 0.9368], ["O", 0.4916, 0.9824, 0.6334], ["O", 0.3353, 0.2, 0.9634], ["O", 0.1792, 0.3084, 0.7364], ["O", 0.5319, 0.7821, 0.791], ["O", 0.7218, 0.7187, 0.6878], ["Zr", 0.0043, 0.1641, 0.9372], ["O", 0.6653, 0.226, 0.694], ["Zr", 0.8181, 0.9093, 0.6646], ["O", 0.848, 0.187, 0.9646], ["O", 0.1818, 0.5654, 0.8012], ["O", 0.9943, 0.3967, 0.6894], ["Zr", 0.371, 0.8457, 0.9374]]}, "structure_after_r2scan": {"lattice_angstrom": [[9.228, 5.328, 0.0], [-9.228, 5.328, 0.0], [0.0, 0.0, 45.887]], "sites_fractional": [["Si", 0.0038, 0.5008, 0.5985], ["Si", 0.168, 0.832, 0.5975], ["Si", 0.9981, 0.0012, 0.5962], ["Si", 0.1668, 0.3343, 0.5953], ["Si", 0.3362, 0.6643, 0.5964], ["Si", 0.3293, 0.1639, 0.5975], ["Si", 0.5029, 0.4986, 0.598], ["Si", 0.6657, 0.8332, 0.597], ["Si", 0.4991, 0.9971, 0.5978], ["Si", 0.6679, 0.3339, 0.5982], ["Si", 0.8357, 0.6697, 0.5985], ["Si", 0.8336, 0.1668, 0.5972], ["C", 0.1686, 0.6655, 0.5839], ["C", 0.3337, 0.9993, 0.5841], ["C", 0.1653, 0.1662, 0.5829], ["C", 0.3372, 0.4994, 0.5831], ["C", 0.5003, 0.8325, 0.5833], ["C", 0.4999, 0.3308, 0.5845], ["C", 0.6685, 0.6671, 0.5842], ["C", 0.8315, 0.9998, 0.5833], ["C", 0.6658, 0.1665, 0.5845], ["C", 0.8355, 0.5018, 0.5851], ["C", 0.001, 0.8341, 0.5841], ["C", 0.9989, 0.3338, 0.5833], ["Si", 0.1668, 0.6661, 0.5426], ["Si", 0.3335, 0.9998, 0.5427], ["Si", 0.1663, 0.1663, 0.5421], ["Si", 0.3346, 0.5, 0.5423], ["Si", 0.4999, 0.8331, 0.5423], ["Si", 0.4999, 0.3326, 0.5429], ["Si", 0.6671, 0.6667, 0.5427], ["Si", 0.8328, 0.0, 0.5423], ["Si", 0.6661, 0.1667, 0.5428], ["Si", 0.8339, 0.5005, 0.5431], ["Si", 0.9999, 0.8331, 0.5426], ["Si", 0.9994, 0.3336, 0.5424], ["C", 0.1667, 0.5, 0.5287], ["C", 0.3333, 0.8333, 0.5287], ["C", 0.1667, 1.0, 0.5287], ["C", 0.3333, 0.3333, 0.5287], ["C", 0.5, 0.6667, 0.5287], ["C", 0.5, 0.1667, 0.5287], ["C", 0.6667, 0.5, 0.5287], ["C", 0.8333, 0.8333, 0.5287], ["C", 0.6667, 1.0, 0.5287], ["C", 0.8333, 0.3333, 0.5287], ["C", 0.0, 0.6667, 0.5287], ["C", 0.0, 0.1667, 0.5287], ["Si", 0.1667, 0.5, 0.4875], ["Si", 0.3333, 0.8333, 0.4875], ["Si", 0.1667, 1.0, 0.4875], ["Si", 0.3333, 0.3333, 0.4875], ["Si", 0.5, 0.6667, 0.4875], ["Si", 0.5, 0.1667, 0.4875], ["Si", 0.6667, 0.5, 0.4875], ["Si", 0.8333, 0.8333, 0.4875], ["Si", 0.6667, 1.0, 0.4875], ["Si", 0.8333, 0.3333, 0.4875], ["Si", 0.0, 0.6667, 0.4875], ["Si", 0.0, 0.1667, 0.4875], ["C", 0.1667, 0.6667, 0.4737], ["C", 0.3333, 0.0, 0.4737], ["C", 0.1667, 0.1667, 0.4737], ["C", 0.3333, 0.5, 0.4737], ["C", 0.5, 0.8333, 0.4737], ["C", 0.5, 0.3333, 0.4737], ["C", 0.6667, 0.6667, 0.4737], ["C", 0.8333, 0.0, 0.4737], ["C", 0.6667, 0.1667, 0.4737], ["C", 0.8333, 0.5, 0.4737], ["C", 0.0, 0.8333, 0.4737], ["C", 0.0, 0.3333, 0.4737], ["Si", 0.1667, 0.6667, 0.4326], ["Si", 0.3333, 0.0, 0.4326], ["Si", 0.1667, 0.1667, 0.4326], ["Si", 0.3333, 0.5, 0.4326], ["Si", 0.5, 0.8333, 0.4326], ["Si", 0.5, 0.3333, 0.4326], ["Si", 0.6667, 0.6667, 0.4326], ["Si", 0.8333, 0.0, 0.4326], ["Si", 0.6667, 0.1667, 0.4326], ["Si", 0.8333, 0.5, 0.4326], ["Si", 0.0, 0.8333, 0.4326], ["Si", 0.0, 0.3333, 0.4326], ["C", 1.0, 0.5, 0.419], ["C", 0.1667, 0.8333, 0.419], ["C", 0.0, 0.0, 0.419], ["C", 0.1667, 0.3333, 0.419], ["C", 0.3333, 0.6667, 0.419], ["C", 0.3333, 0.1667, 0.419], ["C", 0.5, 0.5, 0.419], ["C", 0.6667, 0.8333, 0.419], ["C", 0.5, 1.0, 0.419], ["C", 0.6667, 0.3333, 0.419], ["C", 0.8333, 0.6667, 0.419], ["C", 0.8333, 0.1667, 0.419], ["Si", 1.0, 0.5, 0.3777], ["Si", 0.1667, 0.8333, 0.3777], ["Si", 0.0, 0.0, 0.3777], ["Si", 0.1667, 0.3333, 0.3777], ["Si", 0.3333, 0.6667, 0.3777], ["Si", 0.3333, 0.1667, 0.3777], ["Si", 0.5, 0.5, 0.3777], ["Si", 0.6667, 0.8333, 0.3777], ["Si", 0.5, 1.0, 0.3777], ["Si", 0.6667, 0.3333, 0.3777], ["Si", 0.8333, 0.6667, 0.3777], ["Si", 0.8333, 0.1667, 0.3777], ["C", 0.1667, 0.6667, 0.364], ["C", 0.3333, 0.0, 0.364], ["C", 0.1667, 0.1667, 0.364], ["C", 0.3333, 0.5, 0.364], ["C", 0.5, 0.8333, 0.364], ["C", 0.5, 0.3333, 0.364], ["C", 0.6667, 0.6667, 0.364], ["C", 0.8333, 0.0, 0.364], ["C", 0.6667, 0.1667, 0.364], ["C", 0.8333, 0.5, 0.364], ["C", 0.0, 0.8333, 0.364], ["C", 0.0, 0.3333, 0.364], ["H", 0.1667, 0.6667, 0.3407], ["H", 0.3333, 0.0, 0.3407], ["H", 0.1667, 0.1667, 0.3407], ["H", 0.3333, 0.5, 0.3407], ["H", 0.5, 0.8333, 0.3407], ["H", 0.5, 0.3333, 0.3407], ["H", 0.6667, 0.6667, 0.3407], ["H", 0.8333, 0.0, 0.3407], ["H", 0.6667, 0.1667, 0.3407], ["H", 0.8333, 0.5, 0.3407], ["H", 0.0, 0.8333, 0.3407], ["H", 0.0, 0.3333, 0.3407], ["Si", 0.9964, 0.499, 0.9992], ["Si", 0.166, 0.832, 0.9986], ["Si", 0.9975, 0.9974, 0.0006], ["Si", 0.1659, 0.3315, 0.999], ["Si", 0.3333, 0.6686, 0.9988], ["Si", 0.3329, 0.1703, 0.9993], ["Si", 0.5039, 0.5038, 0.9989], ["Si", 0.6654, 0.8346, 0.0011], ["Si", 0.4974, 0.9998, 0.0004], ["Si", 0.6647, 0.3325, 0.0006], ["Si", 0.8326, 0.666, 0.0006], ["Si", 0.8337, 0.1662, 0.0011], ["C", 0.1651, 0.6652, 0.0127], ["C", 0.3307, 0.001, 0.0127], ["C", 0.1647, 0.1659, 0.0136], ["C", 0.3335, 0.5005, 0.0118], ["C", 0.4981, 0.8333, 0.0139], ["C", 0.5, 0.3356, 0.0135], ["C", 0.6675, 0.6679, 0.0138], ["C", 0.8326, 0.0001, 0.0143], ["C", 0.6658, 0.1655, 0.0137], ["C", 0.8323, 0.4998, 0.0138], ["C", 0.0004, 0.8321, 0.0132], ["C", 0.0011, 0.335, 0.0131], ["Si", 0.1663, 0.6662, 0.0543], ["Si", 0.3323, 0.0, 0.0543], ["Si", 0.1663, 0.1665, 0.0546], ["Si", 0.3332, 0.4999, 0.0541], ["Si", 0.4994, 0.8331, 0.0548], ["Si", 0.4999, 0.3339, 0.0546], ["Si", 0.6666, 0.6663, 0.0549], ["Si", 0.8331, 0.0001, 0.0551], ["Si", 0.6663, 0.166, 0.0549], ["Si", 0.8332, 0.5001, 0.0549], ["Si", 0.0005, 0.8331, 0.0547], ["Si", 0.0007, 0.334, 0.0546], ["C", 0.1667, 0.5, 0.0685], ["C", 0.3333, 0.8333, 0.0685], ["C", 0.1667, 1.0, 0.0685], ["C", 0.3333, 0.3333, 0.0685], ["C", 0.5, 0.6667, 0.0685], ["C", 0.5, 0.1667, 0.0685], ["C", 0.6667, 0.5, 0.0685], ["C", 0.8333, 0.8333, 0.0685], ["C", 0.6667, 1.0, 0.0685], ["C", 0.8333, 0.3333, 0.0685], ["C", 0.0, 0.6667, 0.0685], ["C", 0.0, 0.1667, 0.0685], ["Si", 0.1667, 0.5, 0.1097], ["Si", 0.3333, 0.8333, 0.1097], ["Si", 0.1667, 1.0, 0.1097], ["Si", 0.3333, 0.3333, 0.1097], ["Si", 0.5, 0.6667, 0.1097], ["Si", 0.5, 0.1667, 0.1097], ["Si", 0.6667, 0.5, 0.1097], ["Si", 0.8333, 0.8333, 0.1097], ["Si", 0.6667, 1.0, 0.1097], ["Si", 0.8333, 0.3333, 0.1097], ["Si", 0.0, 0.6667, 0.1097], ["Si", 0.0, 0.1667, 0.1097], ["C", 0.1667, 0.6667, 0.1235], ["C", 0.3333, 0.0, 0.1235], ["C", 0.1667, 0.1667, 0.1235], ["C", 0.3333, 0.5, 0.1235], ["C", 0.5, 0.8333, 0.1235], ["C", 0.5, 0.3333, 0.1235], ["C", 0.6667, 0.6667, 0.1235], ["C", 0.8333, 0.0, 0.1235], ["C", 0.6667, 0.1667, 0.1235], ["C", 0.8333, 0.5, 0.1235], ["C", 0.0, 0.8333, 0.1235], ["C", 0.0, 0.3333, 0.1235], ["Si", 0.1667, 0.6667, 0.1646], ["Si", 0.3333, 0.0, 0.1646], ["Si", 0.1667, 0.1667, 0.1646], ["Si", 0.3333, 0.5, 0.1646], ["Si", 0.5, 0.8333, 0.1646], ["Si", 0.5, 0.3333, 0.1646], ["Si", 0.6667, 0.6667, 0.1646], ["Si", 0.8333, 0.0, 0.1646], ["Si", 0.6667, 0.1667, 0.1646], ["Si", 0.8333, 0.5, 0.1646], ["Si", 0.0, 0.8333, 0.1646], ["Si", 0.0, 0.3333, 0.1646], ["C", 1.0, 0.5, 0.1782], ["C", 0.1667, 0.8333, 0.1782], ["C", 0.0, 0.0, 0.1782], ["C", 0.1667, 0.3333, 0.1782], ["C", 0.3333, 0.6667, 0.1782], ["C", 0.3333, 0.1667, 0.1782], ["C", 0.5, 0.5, 0.1782], ["C", 0.6667, 0.8333, 0.1782], ["C", 0.5, 1.0, 0.1782], ["C", 0.6667, 0.3333, 0.1782], ["C", 0.8333, 0.6667, 0.1782], ["C", 0.8333, 0.1667, 0.1782], ["Si", 1.0, 0.5, 0.2195], ["Si", 0.1667, 0.8333, 0.2195], ["Si", 0.0, 0.0, 0.2195], ["Si", 0.1667, 0.3333, 0.2195], ["Si", 0.3333, 0.6667, 0.2195], ["Si", 0.3333, 0.1667, 0.2195], ["Si", 0.5, 0.5, 0.2195], ["Si", 0.6667, 0.8333, 0.2195], ["Si", 0.5, 1.0, 0.2195], ["Si", 0.6667, 0.3333, 0.2195], ["Si", 0.8333, 0.6667, 0.2195], ["Si", 0.8333, 0.1667, 0.2195], ["C", 0.1667, 0.6667, 0.2332], ["C", 0.3333, 0.0, 0.2332], ["C", 0.1667, 0.1667, 0.2332], ["C", 0.3333, 0.5, 0.2332], ["C", 0.5, 0.8333, 0.2332], ["C", 0.5, 0.3333, 0.2332], ["C", 0.6667, 0.6667, 0.2332], ["C", 0.8333, 0.0, 0.2332], ["C", 0.6667, 0.1667, 0.2332], ["C", 0.8333, 0.5, 0.2332], ["C", 0.0, 0.8333, 0.2332], ["C", 0.0, 0.3333, 0.2332], ["H", 0.1667, 0.6667, 0.2565], ["H", 0.3333, 0.0, 0.2565], ["H", 0.1667, 0.1667, 0.2565], ["H", 0.3333, 0.5, 0.2565], ["H", 0.5, 0.8333, 0.2565], ["H", 0.5, 0.3333, 0.2565], ["H", 0.6667, 0.6667, 0.2565], ["H", 0.8333, 0.0, 0.2565], ["H", 0.6667, 0.1667, 0.2565], ["H", 0.8333, 0.5, 0.2565], ["H", 0.0, 0.8333, 0.2565], ["H", 0.0, 0.3333, 0.2565], ["O", 0.8538, 0.5073, 0.6808], ["Zr", 0.9608, 0.113, 0.7312], ["Zr", 0.7325, 0.7466, 0.9359], ["O", 0.1633, 0.8218, 0.6328], ["O", 0.2352, 0.6888, 0.679], ["O", 0.4273, 0.2628, 0.7462], ["O", 0.524, 0.9646, 0.8199], ["O", 0.173, 0.7354, 0.9092], ["O", 0.2413, 0.846, 0.8263], ["O", 0.346, 0.9848, 0.7444], ["O", 0.4486, 0.7566, 0.7362], ["Zr", 0.8382, 0.4228, 0.858], ["O", 0.9915, 0.7306, 0.7856], ["O", 0.1675, 0.3442, 0.6303], ["O", 0.2213, 0.303, 0.843], ["O", 0.909, 0.7583, 0.9103], ["O", 0.3261, 0.7129, 0.8661], ["O", 0.1693, 0.5471, 0.7392], ["O", 0.3725, 0.1916, 0.8558], ["Zr", 0.3674, 0.3505, 0.9358], ["Zr", 0.4804, 0.1356, 0.7121], ["O", 0.4171, 0.9389, 0.6945], ["O", 0.1629, 0.8169, 0.9624], ["O", 0.5876, 0.4304, 0.7994], ["Ta", 0.2163, 0.8152, 0.8677], ["O", 0.6566, 0.6848, 0.8946], ["O", 0.3163, 0.3751, 0.7898], ["O", 0.0823, 0.908, 0.8661], ["O", 0.3659, 0.5166, 0.9077], ["Zr", 0.2746, 0.7819, 0.7258], ["O", 0.3112, 0.1403, 0.6949], ["O", 0.7415, 0.6705, 0.7536], ["O", 0.0294, 0.6271, 0.8529], ["Zr", 0.4662, 0.8312, 0.6624], ["O", 0.3367, 0.685, 0.9629], ["O", 0.8382, 0.6768, 0.6355], ["Zr", 0.6262, 0.4558, 0.7591], ["O", 0.6484, 0.4046, 0.8574], ["O", 0.831, 0.1721, 0.6329], ["O", 0.5257, 0.8405, 0.9096], ["O", 0.559, 0.3818, 0.6986], ["O", 0.6561, 0.8743, 0.8594], ["O", 0.2756, 0.7635, 0.7755], ["O", 0.6656, 0.831, 0.9657], ["Zr", 0.3644, 0.3712, 0.7084], ["O", 0.8823, 0.414, 0.8142], ["O", 0.3458, 0.658, 0.6324], ["O", 0.8355, 0.6678, 0.964], ["O", 0.0528, 0.0407, 0.7671], ["Zr", 0.6207, 0.7402, 0.7237], ["O", 0.1622, 0.3173, 0.9626], ["Ta", 0.6515, 0.8943, 0.8167], ["O", 0.7909, 0.0646, 0.7977], ["Zr", 0.9939, 0.6614, 0.9336], ["Zr", 0.7938, 0.2518, 0.7825], ["O", 0.2014, 0.2956, 0.6801], ["O", 0.4007, 0.5585, 0.6871], ["O", 0.4977, 0.318, 0.9113], ["Zr", 0.0913, 0.6415, 0.8081], ["O", 0.977, 0.4934, 0.9628], ["O", 0.0572, 0.6919, 0.7155], ["Zr", 0.8577, 0.8416, 0.8708], ["Zr", 0.9662, 0.4746, 0.7231], ["Zr", 0.1594, 0.1405, 0.8678], ["O", 0.3687, 0.98, 0.8866], ["O", 0.9104, 0.2584, 0.7464], ["O", 0.4851, 0.9916, 0.9648], ["O", 0.9033, 0.2199, 0.9106], ["O", 0.5221, 0.4977, 0.6336], ["O", 0.682, 0.3467, 0.6349], ["O", 0.795, 0.9197, 0.7436], ["O", 0.0113, 0.5027, 0.6351], ["O", 0.6719, 0.3297, 0.9653], ["O", 0.8694, 0.4684, 0.9069], ["O", 0.723, 0.2022, 0.8641], ["Zr", 0.7231, 0.0427, 0.8921], ["O", 0.8127, 0.8273, 0.8209], ["Zr", 0.1589, 0.1005, 0.6636], ["O", 0.9454, 0.0591, 0.6894], ["O", 0.4834, 0.5708, 0.848], ["Zr", 0.4361, 0.3818, 0.8319], ["Zr", 0.529, 0.2035, 0.8824], ["O", 0.1753, 0.1961, 0.9106], ["Zr", 0.3894, 0.976, 0.7897], ["O", 0.5889, 0.1503, 0.7744], ["Ta", 0.4641, 0.6638, 0.8818], ["Zr", 0.8866, 0.8324, 0.7795], ["Zr", 0.043, 0.703, 0.6666], ["Zr", 0.8214, 0.3036, 0.6623], ["O", 0.3072, 0.1541, 0.6328], ["O", 0.8284, 0.948, 0.9147], ["O", 0.984, 0.9898, 0.965], ["Zr", 0.6643, 0.5057, 0.6632], ["O", 0.6426, 0.8725, 0.6879], ["O", 0.6634, 0.8355, 0.6331], ["O", 0.3077, 0.1081, 0.7987], ["O", 0.7996, 0.4235, 0.7528], ["O", 0.6266, 0.1363, 0.9155], ["O", 0.0268, 0.8779, 0.6764], ["Ta", 0.2578, 0.2033, 0.7705], ["Zr", 0.2087, 0.4816, 0.6633], ["O", 0.9379, 0.0508, 0.8656], ["O", 0.5146, 0.5147, 0.9627], ["Zr", 0.334, 0.5906, 0.771], ["O", 0.4726, 0.5276, 0.7426], ["O", 0.9868, 0.004, 0.6321], ["Zr", 0.7977, 0.3055, 0.9373], ["O", 0.4971, 0.9802, 0.6335], ["O", 0.3363, 0.193, 0.9642], ["O", 0.1831, 0.2626, 0.7366], ["O", 0.536, 0.7396, 0.792], ["O", 0.7217, 0.6858, 0.6886], ["Zr", 0.0013, 0.1436, 0.9375], ["O", 0.6837, 0.2064, 0.6946], ["Zr", 0.821, 0.8745, 0.6645], ["O", 0.848, 0.1747, 0.965], ["O", 0.1796, 0.5219, 0.8008], ["O", 0.0084, 0.3819, 0.6879], ["Zr", 0.3701, 0.8433, 0.9363]]}, "definitions": "The barrier for holes is the channel's valence edge less the insulator's, and that for electrons is the insulator's conduction edge less the channel's. By our own rule, the glass's valence edge passes over one filled level for every 20 anions, which in oxides usually puts it 0.2 to 0.7 eV under the highest, and with nitrogen can put it further. Its conduction edge passes over up to as many empty levels that are spread over fewer than ten atoms.", "run_times": ["r²SCAN and HSE06 on the channel's crystal (8 atoms): 8 s on 16 vCPUs (Intel Xeon).", "melt, quench and vibrations of the glass with PET-MAD, 6 runs (107 atoms): 2,308 to 2,404 s each on 4 vCPUs (AMD EPYC).", "r²SCAN relaxation of the glass in the DFT code, 6 runs (107 atoms): 113 to 614 s each on 16 vCPUs (AMD EPYC, Intel Xeon).", "levels of the glass in the DFT code, once with HSE06 and twice with dielectric-dependent PBE0, 6 runs (107 atoms): 336 to 632 s each on 16 vCPUs (AMD EPYC, Intel Xeon).", "melt and quench of the insulator on the channel with PET-MAD, 10 runs (287 atoms): 850 to 3,251 s each on 16 vCPUs (AMD EPYC, Intel Xeon).", "r²SCAN relaxation of the stack in the DFT code, 10 runs (383 atoms): 205 to 631 s each on 16 vCPUs (AMD EPYC, Intel Xeon)."]}